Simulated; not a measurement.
{"formula": "LaYbS3", "space_group": "Cmcm", "property": "optical response and colour of a metal", "method": {"name": "r²SCAN", "program": "dft", "known_error": "In our tests on 21 metals, its reflectance near 633 nm missed the measured one by 4 percentage points in the median, but by 19 to 28 in copper, TiN and AuAl₂, and in an earlier test by 38 in VN."}, "notes": ["The spectrum is that of independent particles, without local fields or spin–orbit coupling. The free electrons' damping isn't calculated, but taken as 0.1 eV. The transitions between bands are smeared by 0.1 eV, and their lifetimes, which would smooth peaks and dips, are left out.", "A reflectance is a flat surface's at normal incidence, and the colour is that of its mirror reflection in daylight. They and ε are means over polarisations. The film is free-standing and has that mean ε, and the sunlight is AM1.5G. The sphere is far smaller than the wavelength, and a value for a range is a mean over photon energy.", "These are the figures of the magnetic order that is given, and can change much with that order. The plasma energy and colour can be far off if the moments are false. Correlation, which makes the electrons of a narrow f band heavier, is left out, so the real plasma energies are probably lower. r²SCAN misplaces the f levels of La and Yb, so the transitions from or to them are unreliable.", "The remaining notes are on the crystal's structure and ground state.", "r²SCAN binds trivalent Yb too weakly, by about 0.6 eV for each Yb atom beyond its usual error, and divalent YbCl₂ by 0.4, in our tests against measurement. It also puts Yb's filled 4f levels too high, which narrows the gap of a compound of divalent Yb or closes it.", "r²SCAN can give a metal moments that are too large, or that the real one lacks, and can choose the wrong order."], "caution": "Some of these results are doubtful; see the notes after them.", "structure": {"cell": {"a": 3.954, "b": 12.639, "c": 9.584}, "sites": [["La", "4c", 0, 0.2535, 0.25], ["Yb", "4a", 0, 0, 0], ["S", "4c", 0, 0.9164, 0.25], ["S", "8f", 0, 0.3586, 0.5636]], "relaxed_in": "r²SCAN", "starting_structure": "a measured one from the Crystallography Open Database"}, "values": {"unscreened_plasma_energy_of_free_electrons_eV": null, "polarisation_of_plasmon_and_onset": "none, as they are those of the mean ε", "lowest_plasmon_eV": null, "interband_onset_eV": null, "reflectance_percent": {"450 nm": 22, "550 nm": 21, "633 nm": 19, "650 nm": 19}, "permittivity_at_633_nm": {"ε1": 6.5, "ε2": 0.87}, "interband_ε2": {"0.5 eV": 19, "0.75 eV": 7.1, "1 eV": 3.0, "1.25 eV": 2.0, "1.5 eV": 1.5, "2 eV": 0.89, "3 eV": 1.7, "5 eV": 7.7}, "colour_CIELAB": {"L*": 53, "a*": -2, "b*": -2, "C*": 3}, "sunlight_absorbed_by_an_opaque_piece_percent": 79, "daylight_through_a_10_nm_film_percent": 80, "width_of_hyperbolic_range_eV": 0.0, "absorption_of_a_small_sphere_in_water_um2_per_um3": {"400 to 700 nm": 3.1, "700 to 1350 nm": 3.6}, "mean_interband_ε2_from_800_to_2500_nm": 5.0}, "ground_state": {"method": "r²SCAN", "program": "dft", "energy_above_hull_meV_per_atom": 52, "magnetic_order": "antiferromagnetic"}, "notes_on_the_results": {"notes": ["In this method it is a semimetal, whose few free carriers depend on how the Fermi level is smeared. Their plasma energy comes out under 0.1 eV, which is too rough to count as a value, and the plasmon gets none either.", "Up to 8 eV, the mean ε₂ of the transitions between bands has local peaks of 20 at 0.5 eV and 9.1 at 5.9 eV. It is already over 1 at 0.3 eV, the lowest energy that is looked at, so no onset is given. But it falls under 1 higher up. Counting only energies below 5 eV, it stays there longest from 1.71 eV, and that stretch ends at 2.13 eV.", "Between 0.5 and 5 eV, a small sphere of it in water absorbs with its most prominent peak at 0.81 eV, where its cross-section for each volume is 7.3 μm² per μm³ and ε is 1.3 + 4.8i for the polarisation that absorbs most. By 5 eV that cross-section has risen further, to 25. The sphere's plasmon needs ε₁ near −3.5 and a small ε₂.", "From 7.28 eV to 7.67 eV, ε₁ is negative for one polarisation and positive for another, and that is the widest of several such stretches. But to count as hyperbolic it has to be larger in size than ε₂ in both, and no such range is 0.05 eV wide. Within that stretch it comes nearest at 7.40 eV, where ε is 0.24 + 6.6i along a, −0.09 + 5.3i along b and −1.1 + 5.1i along c.", "The remaining notes are on the crystal's structure and ground state.", "With an open 4f shell on Yb, the crystal may really have a gap: in our tests r²SCAN left none in NaYbS₂, to which HSE06 gave 2.2 eV.", "Spin–orbit coupling takes the ground state's density of states at the Fermi level from 0.16 to 0.23 per eV per atom."]}, "run_times": {"this_property": ["r²SCAN single point with independent-particle optics (20 atoms, 320 k-points, 201 empty bands, k·p interpolation between the k-points, spin-polarised): 37 min on 32 vCPUs (Intel Xeon)."]}}